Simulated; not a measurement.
{"formula": "Ti8C5", "space_group": "R-3m", "property": "barrier to an atom's migration", "of": {"atom": "Ti", "mechanism": "vacancy", "path": "the easiest"}, "method": {"name": "r²SCAN in a supercell, on paths from nudged elastic bands in the learned potential PET-MAD", "program": "The DFT code, with UPET 0.3.1 and ASE 3.30 for the paths"}, "notes": ["The barrier is the least energy, above the lowest form of one isolated vacancy, at which the hops that were found join into an endless path. The energy to make the vacancy, its binding to other defects, and zero-point motion are left out.", "The supercell has 52 atoms and repeats every 8.6 Å, with the crystal's lattice held. The vacancy is neutral, since the crystal is a metal.", "The potential's own figures and the size corrections come from structures that the learned potential PET-MAD relaxed and DFT didn't. The potential was trained on r²SCAN.", "Each energy has its own size correction, for the strain between the defect and its periodic copies, which the potential finds in a cell of 312 atoms.", "An element's sites are numbered in the order in which the structure lists them.", "Fixed settings of the search for hops, unless a run says otherwise: BFGS relaxes the defect's forms to 0.015 eV/Å or for 150 steps, whichever comes first. Each hop is first relaxed halfway along, in up to 5 of the roomiest ways past the atoms in between. Only hops that may bear on a barrier, and a few more, get a band, by one of those ways. Another way gets one only if its middle lies below that band's top, so a lower way can be missed. A band starts with 5 to 9 images between its ends, and has springs of 1 eV/Å² and the improved tangent. FIRE moves it to 0.3 eV/Å or for 25 steps, and then, with its top image climbing and looser limits for the others, to 0.04 eV/Å or for 80 steps. A band that passes a resting place is split there. A top image that hasn't settled is then moved on its own, by BFGS. A hop is given up if its ends relax to other places, if over 0.12 eV/Å is left on its top image, or if an atom jumps over 2.2 Å between images. In a larger cell BFGS relaxes each form and saddle to 0.01 eV/Å or for 110 steps, with a saddle kept from moving along its band. Any band still running 120 minutes into the search is stopped, and so is any relaxation at 180 minutes.", "Fixed settings of DFT's correction of a hop: it takes up to 10 quasi-Newton steps, which start from the potential's force constants and move no atom over 0.2 Å. They end once the next is predicted to change the energy by under 0.02 eV, or 0.06 after the last that is allowed, and that change is added. A saddle whose first forces reach 0.15 eV/Å (rms) is also tested by a step off it, if any step is left."], "caution": "Some of these results are doubtful; see the notes after them.", "values": {"barrier_eV": 3.45, "path_crosses_the_crystal": "in the ab plane", "hops_calculated_in_DFT": [{"between": "Ti1 and Ti2", "length_Å": 3.06, "direction": "along a", "saddle_above_the_lowest_form_eV": 3.45}, {"between": "Ti1 and Ti2", "length_Å": 2.89, "direction": "along ⟨−1 1 1⟩", "saddle_above_the_lowest_form_eV": 3.66}, {"between": "Ti1 and Ti2", "length_Å": 3.19, "direction": "along ⟨−1 1 1⟩", "saddle_above_the_lowest_form_eV": 3.95}], "neighbours_of_the_moving_atom": {"at_the_limiting_saddle": "1 C at 1.97 Å, 1 more C at 2.39 Å and 4 Ti at 2.61 to 2.83 Å", "nearest_other_atom_there": "C at 2.62 Å", "nearest_C_there_had_they_not_moved": "1.69 Å", "nearest_C_when_it_is_on_its_lattice_site": "4 at 2.10 to 2.16 Å"}, "size_correction_in_the_barrier_eV": -0.01, "by_the_learned_potential_alone": {"barrier_eV": 3.5, "energies_along_the_limiting_hop_without_size_correction_eV": [0.0, 0.85, 2.66, 3.51, 3.19, 2.34, 1.64], "limiting_hop_bows_by_Å": 0.3}}, "structure": {"cell": {"a": 6.121, "c": 14.852}, "sites": [["Ti", "6c", 0, 0, 0.2442], ["Ti", "18h", 0.162, 0.838, 0.0877], ["C", "3a", 0, 0, 0], ["C", "3b", 0, 0, 0.5], ["C", "9d", 0.5, 0, 0.5]], "relaxed_in": "r²SCAN", "starting_structure": "a calculated one from the Materials Project"}, "ground_state": {"method": "r²SCAN", "program": "dft", "energy_above_hull_meV_per_atom": 21, "magnetic_order": "none"}, "notes_on_the_results": {"notes": ["As the potential relaxes it, without DFT, the vacancy is lowest at Ti1. It is 1.64 eV higher at Ti2.", "On the potential's vacancy and saddle, r²SCAN found forces of 0.15 eV/Å (rms). Relaxing them in r²SCAN moved atoms by up to 0.05 Å. That took 1 step for the vacancy and 1 step for the saddle.", "Joining hops into one network in all three directions takes 3.95 eV, by a calculation that rests partly on structures which only the potential relaxed.", "The potential's own barrier is rough, as any over 3 eV is, since a potential learns few cells that are so squeezed.", "In the supercell the potential has 3.51 eV for the saddle that limits its own easiest path, and on the same structures, with no atom moved, a second potential, PET-OMat, has 3.47 eV.", "The search follows a limited number of forms and hops, and can miss a lower path. Of 13 candidate hops, 3 were followed to a saddle.", "The remaining notes are on the crystal's structure and ground state.", "Learned potentials relaxed some other structures of this formula and put them higher, and DFT didn't calculate them, so one may still be lower."]}, "run_times": {"this_property": ["The learned potential PET-MAD, relaxations and nudged elastic bands for a vacancy's hops, then single points of the smaller cell in PET-OMat (51 atoms, at least 3 paths, minima and saddles relaxed again with 311 atoms): 2.0 min on 16 vCPUs (AMD EPYC).", "The learned potential PET-MAD, finite-difference Hessian to precondition DFT's steps, 4 runs (51 atoms): 33 to 38 s each on 4 vCPUs (AMD EPYC), summing to 2.4 min.", "r²SCAN single point, 10 runs (51 atoms, 108 k-points): 36 s to 2.1 min each on 16 vCPUs (AMD EPYC), summing to 14 min.", "Together these used 4.3 vCPU-hours."]}}